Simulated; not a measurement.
{"formula": "Sr2Zn2AsP2", "space_group": "C2/m", "property": "effective masses", "method": {"name": "r²SCAN without spin–orbit coupling or phonons, as the bare bands' conductivity masses, averaged over each edge's carriers at 300 K", "program": "The DFT code and BoltzTraP2 26.3.1"}, "notes": ["A carrier's mass is the harmonic mean over directions.", "The distance to the next band is the least at one k-point, among the states within 0.1 eV of the edge.", "Coordinates of k are in the reciprocal axes of the conventional cell."], "caution": "Some of these results are doubtful; see the notes after them.", "values": {"electron_mass_mₑ": 0.45, "electron_masses_by_direction_mₑ": {"along b": 0.24, "at 18° from the normal to the ab plane": 0.47, "at 18° from a": 2.2}, "electron_density_of_states_mass_mₑ": 1.2, "effective_density_of_conduction_states_at_300_K_per_cm3": 3.5e+19, "conduction_bottom_at": "near k = (0.18, 0, 0.2)", "distance_to_the_next_conduction_band_eV": 0.16, "hole_mass_mₑ": 0.44, "hole_masses_by_direction_mₑ": {"along b": 0.2, "normal to the ab plane": 0.63, "along a": 8.6}, "hole_density_of_states_mass_mₑ": 1.2, "effective_density_of_valence_states_at_300_K_per_cm3": 3.2e+19, "valence_top_at": "zone-boundary point k = (1, 0, 0)", "distance_to_the_next_valence_band_eV": 0.6}, "structure": {"cell": {"a": 15.97, "b": 4.178, "c": 11.759, "beta": 126.03}, "sites": [["Sr", "4i", 0.1114, 0, 0.4521], ["Sr", "4i", 0.2346, 0, 0.8399], ["Zn", "4i", 0.0891, 0, 0.1488], ["Zn", "4i", 0.4629, 0, 0.1802], ["As", "4i", 0.4256, 0, 0.3737], ["P", "4i", 0.107, 0, 0.9571], ["P", "4i", 0.3525, 0, 0.7114]], "relaxed_in": "r²SCAN", "starting_structure": "a calculated one, made by putting other elements into a structure from the Materials Project or the Crystallography Open Database and relaxing it with the learned potential PET-OMat"}, "ground_state": {"method": "r²SCAN", "program": "dft", "energy_above_hull_meV_per_atom": 13, "magnetic_order": "none"}, "notes_on_the_results": {"notes": ["The conduction band comes within 0.02 eV of its bottom at a point near k = (0.55, 0, −0.02) too.", "The gap of these bands, 0.31 eV, is well under HSE06's with spin–orbit coupling, 0.63, so a light band's mass is probably too light.", "The remaining notes are on the crystal's structure and ground state.", "In r²SCAN, a gap as narrow as this crystal's is often half the real one, or less."], "on_the_method": {"known_error": "These bands' gap is far from HSE06's, which our tests don't cover, and a light band's mass can then be off by a factor of two or more."}}, "run_times": {"this_property": ["r²SCAN single point with band energies, 6 runs (14 atoms, 81 k-points): from 13 s (bands at 55 k-points) to 23 s (bands at 320 k-points) on 16 vCPUs (AMD EPYC), summing to 99 s.", "r²SCAN single point with band energies (14 atoms, 81 k-points, bands at 2 k-points): 18 s on 4 vCPUs (AMD EPYC).", "BoltzTraP2, band interpolation and Boltzmann transport (14 atoms, 3 bands, 616 irreducible k-points): 23 s on 4 vCPUs (Intel Xeon).", "Together these used 29 vCPU-minutes."]}}